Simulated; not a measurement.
{"material": "amorphous Ta₂O₅", "defect": "holes trapped by the film itself, singly and as a closed-shell pair", "method": "These results are calculated by density functional theory, in the hybrid HSE06 unless a key names another functional. The film is modelled by 6 periodic cells, with no surface, which were chosen from 8 for a low energy and a wide gap. First the learned potential PET-MAD-S 1.6 quenched them from the melt at about 70 K/ps, with springs to keep hot anions from pairing. r²SCAN then aged each by keeping whichever of over 100 local disturbances lowered it, and r²SCAN+rVV10 relaxed it to zero stress. Plain r²SCAN then relaxed its atoms once more. Each site is one cell, with the deepest trap that was found in it at each charge. A pair can lie elsewhere than a single carrier, or switch several bonds, so U needn't be one trap's. Our plane-wave PAW DFT code relaxed each charge at fixed volume and spin, first in r²SCAN (500 eV) from distorted starts and from the neighbouring charges' structures, and then in HSE06 (450 eV) from the best of those, at Γ. Spin–orbit coupling and zero-point motion are left out. Charged cells have Kumagai and Oba's correction, and vertical levels that of Gake et al., both in our own code, with the film's dielectric constants from perturbation theory in r²SCAN, at Γ in one to three of its cells.", "known_error": "In our tests, mostly on vacancies, H and main-group guests in oxides and nitrides, a site's thermodynamic level in HSE06 moved by 0.05 eV in VASP at the same structures (root mean square), by 0.2 in a cell four times as large, and by 0.2 with 60% more starts, which moved a mean of six sites by 0.1. Most hardly moved, and a few by 1 eV or more. Those starts moved HSE06's vertical levels by 0.4 eV, and formation energies in both HSE06 and r²SCAN by 0.2, apart from two sites in Si₃N₄. Where we compared them, HSE06's gaps of such cells lay from about 1.5 eV under measured ones (SiO₂ and AlN) to about 1 over (Nb₂O₅), so whether a level near an edge is in a real film's gap isn't settled.", "check_against_measurements": "In HSE06, eleven vertical levels in amorphous oxides were 0.9 eV from measured absorption, photoemission and detrapping energies (root mean square), which misses our bar of 0.6, though an absorption also has the attraction that these leave out. The error in a change was 1.2 eV, against 2.1 for predicting none. HSE06's thermodynamic levels in two silicate glasses failed against redox potentials in melts: under 80% of pairs were in order, and changes were worse than predicting none. A melt compensates each charge and these cells don't, and the errors follow the defect's charge, by about 1 eV for each unit.", "definitions": "A level is the Fermi level at which two relaxed charges are equal in energy, whatever barrier lies between them. A vertical level keeps the atoms of its first charge, and has no attraction between electron and hole. Each method's edges are its own highest filled and lowest empty levels of the same cell with nothing added. They can be tail states, and they and the film's own traps can lie on the miscoordinated atoms that a fast quench leaves. U is the level at which a charge gains an electron less that at which it loses one. A carrier counts as spread if under about half of it lies in a sphere of 15 atoms' volume. So small a cell can't hold a shallow, hydrogen-like state. A state with no unpaired electron is spin-restricted. Each method has its own state of each charge, which is the lowest that it found, except that one with a spread carrier has to be 0.7 eV lower to count. Charges that weren't tried can be lower, as the film itself can trap further carriers. A bond is any contact within 0.45 Å of the covalent radii's sum that no third atom bridges at over 80°. An atom's spin or share is that in its Voronoi cell.", "charges_tried": ["+2", "+1", "0"], "site": "2 of 6", "the_host_cells_atoms_by_number_of_bonds_in_r2scan": {"O": {"2": 39, "3": 36}, "Ta": {"5": 3, "6": 19, "7": 7, "8": 1}}, "structure_before_relaxing_made_from_the_r2scan_host": {"lattice_angstrom": [[10.972, 0.326, 0.178], [0.326, 10.692, 0.306], [0.178, 0.302, 11.403]], "positions_angstrom": {"O1": [9.12, 1.11, 5.41], "O2": [6.64, 9.66, 9.04], "O3": [6.94, 6.23, 7.43], "O4": [2.41, 11.3, 6.2], "O5": [-0.69, 6.85, 5.86], "O6": [0.71, 10.57, 8.87], "O7": [4.7, 2.61, 10.35], "O8": [5.0, 7.22, 8.99], "O9": [5.05, 10.96, 4.93], "O10": [4.13, 5.21, 5.41], "O11": [1.78, 2.2, 9.85], "O12": [7.24, 2.14, 0.61], "O13": [6.12, 8.64, 3.87], "O14": [2.3, 6.56, 7.61], "O15": [3.1, 6.68, 10.69], "O16": [1.21, -0.17, 0.06], "O17": [9.2, 5.9, 4.28], "O18": [11.85, 8.94, 10.78], "O19": [10.72, 2.73, 11.84], "O20": [6.11, 3.66, 3.48], "O21": [3.36, 7.73, 4.37], "O22": [10.75, 1.38, 3.61], "O23": [0.74, 7.41, 3.54], "O24": [1.09, 4.45, 0.43], "O25": [10.9, 8.22, 8.24], "O26": [6.83, 5.93, 4.72], "O27": [7.34, 10.65, 6.46], "O28": [9.76, 2.86, 9.66], "O29": [2.49, 4.42, 9.53], "O30": [5.36, 8.13, 11.57], "O31": [5.08, 6.54, 2.51], "O32": [4.83, 9.87, 7.11], "O33": [9.37, 0.71, 1.64], "O34": [8.5, 4.32, 6.14], "O35": [7.92, 8.31, 6.05], "O36": [9.06, 9.84, 4.25], "O37": [0.17, 4.16, 8.31], "O38": [1.68, 2.04, 1.8], "O39": [10.62, 2.53, 6.91], "O40": [9.73, 5.13, 11.0], "O41": [7.64, 4.14, 8.94], "O42": [5.32, 7.67, 6.09], "O43": [-1.21, 10.54, 10.7], "O44": [2.3, 7.06, 1.43], "O45": [9.37, 5.84, 7.84], "O46": [1.03, 5.11, 5.94], "O47": [9.27, 8.24, 10.52], "O48": [0.05, 4.51, 2.79], "O49": [8.17, 2.11, 7.61], "O50": [3.13, 0.96, 8.37], "O51": [4.05, 9.06, 2.14], "O52": [7.53, 6.54, 10.31], "O53": [1.52, 9.93, 2.88], "O54": [2.13, 5.14, 3.78], "O55": [3.35, 3.11, 3.4], "O56": [2.87, 3.1, 7.06], "O57": [10.34, 6.9, 1.13], "O58": [4.72, 1.64, 1.7], "O59": [1.23, 2.74, 4.7], "O60": [5.44, 5.37, 10.97], "O61": [3.26, 9.29, 9.56], "O62": [6.61, 10.23, 1.36], "O63": [3.38, 4.55, 1.39], "O64": [5.05, 10.72, 10.9], "O65": [4.38, 2.5, 5.35], "O66": [4.72, 4.62, 8.47], "O67": [7.19, 1.25, 9.94], "O68": [7.52, 7.62, 1.45], "O69": [7.94, 5.13, 1.75], "O70": [11.21, 10.17, 6.13], "O71": [0.66, 6.06, 9.71], "O72": [6.82, 1.14, 3.43], "O73": [8.72, 3.01, 3.49], "O74": [9.09, 10.19, 8.16], "O75": [5.35, 1.66, 7.69], "Ta76": [2.46, 8.34, 2.86], "Ta77": [4.45, 6.31, 12.17], "Ta78": [7.82, 4.61, 3.48], "Ta79": [5.12, 9.08, 9.89], "Ta80": [0.24, 5.82, 4.24], "Ta81": [0.33, 6.09, 7.58], "Ta82": [2.77, 3.79, 5.21], "Ta83": [5.98, 8.61, 1.94], "Ta84": [0.95, 6.64, -0.04], "Ta85": [8.39, 6.34, 6.15], "Ta86": [1.78, 3.88, 2.24], "Ta87": [0.42, 0.71, 1.55], "Ta88": [5.6, 1.16, 0.05], "Ta89": [11.29, 4.23, 10.46], "Ta90": [8.83, 1.56, -0.27], "Ta91": [9.37, 9.85, 6.15], "Ta92": [8.78, 6.74, 11.74], "Ta93": [8.68, 1.03, 3.46], "Ta94": [0.26, 1.14, 5.36], "Ta95": [10.26, 9.46, 9.58], "Ta96": [5.11, 2.06, 3.51], "Ta97": [3.45, 2.87, 8.94], "Ta98": [7.32, 11.47, 8.37], "Ta99": [3.45, 6.04, 8.92], "Ta100": [6.5, 5.53, 9.11], "Ta101": [6.09, 9.38, 5.7], "Ta102": [3.84, 0.93, 6.44], "Ta103": [4.97, 6.63, 4.59], "Ta104": [2.15, 10.82, 9.91], "Ta105": [9.28, 3.69, 7.79]}}, "gap_in_hse06_ev": 4.84, "gap_in_r2scan_ev": 3.73, "levels": [{"charges": "+2/+1", "above_valence_edge_in_hse06_ev": 1.61, "below_conduction_edge_in_hse06_ev": 3.24, "above_valence_edge_in_r2scan_ev": 0.66}, {"charges": "+1/0", "above_valence_edge_in_hse06_ev": 0.96, "below_conduction_edge_in_hse06_ev": 3.88, "above_valence_edge_in_r2scan_ev": 0.24}, {"charges": "+2/0", "above_valence_edge_in_hse06_ev": 1.29, "below_conduction_edge_in_hse06_ev": 3.56, "above_valence_edge_in_r2scan_ev": 0.45}], "vertical_levels": [{"from_charge": "+1", "to_charge": "0", "above_valence_edge_in_hse06_ev": 2.8, "below_conduction_edge_in_hse06_ev": 2.04}], "u_by_charge_in_hse06_ev": {"+1": -0.64}, "states_in_hse06": [{"charge": "+2", "unpaired_electrons": 0, "carriers": "bound", "lowest_of_the_charges_tried_at_fermi_levels": "below 1.29 eV", "correction_included_in_hse06_ev": 0.26, "new_bonds_between_anions": ["O40–O71 at 1.44 Å"], "trapped_pairs": [{"what": "two holes, in a new bond", "mainly_on": [{"atom": "O40", "bonds": "O at 1.44, Ta at 2.08, Ta at 2.39 Å"}, {"atom": "O71", "bonds": "O at 1.44, Ta at 2.13, Ta at 2.20, Ta at 2.44 Å"}]}], "unpaired_electrons_tried_in_either_method": [0], "starts": {"HSE06": 2, "r²SCAN": 18}, "largest_force_ev_per_angstrom": 0.027, "relaxed_positions_of_atoms_that_moved_over_0.15_angstrom": {"O14": [2.15, 6.53, 7.86], "O18": [11.8, 8.71, 10.77], "O40": [10.05, 5.48, 10.6], "O47": [9.18, 8.39, 10.59], "O69": [8.05, 5.14, 1.61], "O71": [0.21, 5.87, 9.91], "Ta83": [5.81, 8.68, 1.99], "Ta84": [0.92, 6.57, 0.17], "Ta89": [11.53, 4.04, 10.35], "Ta92": [8.66, 6.99, 11.82]}}, {"charge": "+1", "unpaired_electrons": 1, "carriers": "bound", "correction_included_in_hse06_ev": 0.06, "atoms_with_most_spin": [{"atom": "O40", "spin": 0.81, "bonds": "Ta at 2.04, Ta at 2.22 Å"}, {"atom": "O71", "spin": 0.17, "bonds": "Ta at 1.97, Ta at 2.16, Ta at 2.24 Å"}], "other_minima": [{"uncorrected_energy_over_this_in_hse06_ev": 0.22, "unpaired_electrons": 1}], "unpaired_electrons_tried_in_either_method": [1], "starts": {"HSE06": 6, "r²SCAN": 8}, "largest_force_ev_per_angstrom": 0.038, "relaxed_positions_of_atoms_that_moved_over_0.15_angstrom": {"O71": [0.52, 5.92, 9.78], "Ta89": [11.46, 4.13, 10.38], "Ta92": [8.71, 6.9, 11.81]}}, {"charge": "0", "unpaired_electrons": 0, "lowest_of_the_charges_tried_at_fermi_levels": "above 1.29 eV", "unpaired_electrons_tried_in_either_method": [0], "starts": {"HSE06": 2, "r²SCAN": 4}, "largest_force_ev_per_angstrom": 0.031}]}